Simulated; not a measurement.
{"formula": "NiIrPt", "space_group": "P4mm", "property": "electric field gradients and quadrupole couplings", "method": {"name": "r²SCAN", "program": "our DFT code", "known_error": "These runs use our DFT code's usual PAW data, as the ground state did."}, "notes": ["The gradients are for atoms at rest. Vzz is the tensor's principal value of largest size. A coupling is the size of eQVzz/h, for the isotope's tabulated quadrupole moment Q (Stone, IAEA, INDC(NDS)-0833, 2021). A site's number counts its element's sites in the structure's order.", "Spin–orbit coupling is left out, which can move the gradients at and beside Ir and Pt. In our tests it moved some heavy elements' by next to nothing, and Bi's in Bi₂Se₃ by over half.", "The gradients are those of the magnetic state, whose order, uneven filling of the orbitals or slight distortion can give a site a gradient or an asymmetry that the structure's symmetry forbids. Where it makes a site's atoms differ, the largest is given. An NQR line leaves out the hyperfine field of that order, which would split it.", "The remaining notes are on the crystal's structure and ground state.", "r²SCAN can give a metal moments that are too large, or that the real one lacks, and can choose the wrong order."], "caution": "Some of these results are doubtful; see the notes after them.", "values": {"sites": {"Ni1": {"Vzz_1e21_V_per_m2": 5.03, "asymmetry": 0.0, "isotope": "61Ni", "quadrupole_coupling_size_MHz": 19.7, "highest_NQR_line_MHz": 9.85}, "Ni2": {"Vzz_1e21_V_per_m2": 2.85, "asymmetry": 0.0, "isotope": "61Ni", "quadrupole_coupling_size_MHz": 11.1, "highest_NQR_line_MHz": 5.57}, "Ir1": {"Vzz_1e21_V_per_m2": -0.71, "asymmetry": 0.0, "Vzz_axis": "along c", "isotope": "191Ir", "quadrupole_coupling_size_MHz": 14.0, "highest_NQR_line_MHz": 6.98}, "Ir2": {"Vzz_1e21_V_per_m2": 1.55, "asymmetry": 0.0, "Vzz_axis": "along c", "isotope": "191Ir", "quadrupole_coupling_size_MHz": 30.6, "highest_NQR_line_MHz": 15.3}, "Pt1": {"Vzz_1e21_V_per_m2": 6.68, "asymmetry": 0.0}, "Pt2": {"Vzz_1e21_V_per_m2": 3.21, "asymmetry": 0.0}}}, "structure": {"cell": {"a": 2.713, "c": 10.982}, "sites": [["Ni", "1a", 0, 0, 0], ["Ni", "1a", 0, 0, 0.3258], ["Ir", "1a", 0, 0, 0.6536], ["Ir", "1b", 0.5, 0.5, 0.4843], ["Pt", "1b", 0.5, 0.5, 0.1621], ["Pt", "1b", 0.5, 0.5, 0.8375]], "relaxed_in": "r²SCAN", "starting_structure": "a calculated one from the Alexandria database"}, "ground_state": {"method": "r²SCAN", "program": "our DFT code", "energy_above_hull_meV_per_atom": 46, "magnetic_order": "antiferromagnetic", "kind_of_order_is_decided_in_this_method": false}, "notes_on_the_results": {"notes": ["At Ir1, a coarser mesh of k-points changes the gradient by 15%.", "At Ir2, a coarser mesh of k-points changes the gradient by 8%.", "By Löwdin's projections in our DFT code, Ir1's d orbitals hold 7.89 electrons, and dxy + dx²−y² − (dxz + dyz)/2 − dz² is −0.03, with z along the axis of Vzz; Ir2's d orbitals hold 7.89 electrons, and dxy + dx²−y² − (dxz + dyz)/2 − dz² is −0.04, with z along the axis of Vzz. These counts move charge from anions to cations, so they compare only between sites with like neighbours, and to about 0.03 electron. A positive imbalance makes Vzz more positive, but uneven p orbitals, which aren't counted, often outweigh it.", "The gradient at Pt1 and Pt2 is what is left of large parts that cancel.", "The gradient at Ir1 and Ir2 is less sure than the known error says.", "The gradient at Ni1 and Ni2 is less sure than the known error says. In our repeats of gradients over 0.3 × 10²¹ V/m² that passed our other checks, our DFT code's and VASP's sizes differed by over a quarter at 17 of 48 sites of Ni, against 4% of the sites of most other elements.", "At Ni1, Ni2, Pt1 and Pt2, a coarser mesh of k-points may change the gradient by up to a quarter, or by 0.04 × 10²¹ V/m² where it is small.", "We haven't compared a gradient at Pt1 and Pt2 with measurement, so the known error doesn't cover it."]}, "run_times": {"this_property": ["Our DFT code, r²SCAN single point with electric field gradients (12 atoms, 1,152 k-points, spin-polarised): 2.4 min on 16 vCPUs (Intel Xeon).", "Our DFT code, r²SCAN single point with electric field gradients on a coarser k-mesh as a check (12 atoms, 675 k-points, spin-polarised): 5.2 min on 4 vCPUs (Intel Xeon).", "Our DFT code, r²SCAN single point (12 atoms, 675 k-points, spin-polarised): 48 s on 16 vCPUs (AMD EPYC).", "Together these used 71 vCPU-minutes."]}}